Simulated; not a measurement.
{"formula": "(O2)Bi2F7", "space_group": "C2/m", "property": "Bader charges", "method": {"name": "r²SCAN+rVV10, with Bader's analysis of the density", "program": "our DFT code", "known_error": "In our tests on over 100 crystals, our DFT code's and VASP's mean charges of an element differed by 0.01 e in the median, and by about 0.3 e at most, in perchlorates, where our DFT code's match a calculation with all the electrons."}, "notes": ["A Bader charge is not an oxidation state: in a salt it's usually smaller, and in an alloy it also counts how the atoms share the space.", "Our own script averages the atoms' charges, and gives any maximum of the density on a bond between two like atoms of a non-metal or metalloid to those atoms.", "Electrons between the atoms, as in an electride, count as an atom's unless the density has a maximum there.", "The values leave out spin–orbit coupling.", "The remaining notes are on the crystal's structure and ground state.", "r²SCAN+rVV10 can give a metal moments that are too large, or that the real one lacks, and can choose the wrong order."], "caution": "The crystal's structure or ground state is in some doubt; see the notes after the results.", "structure": {"cell": {"a": 8.288, "b": 7.405, "c": 9.539, "beta": 126.69}, "sites": [["Bi", "4i", 0.279, 0, 0.5059], ["O", "4g", 0, 0.08, 0], ["F", "2c", 0, 0, 0.5], ["F", "4i", 0.3835, 0, 0.3378], ["F", "8j", 0.1274, 0.2428, 0.3311]], "relaxed_in": "r²SCAN+rVV10", "starting_structure": "a calculated one from the Alexandria database"}, "values": {"mean_charges_e": {"Bi": 2.39, "O": 0.09, "F": -0.71}, "mean_basin_volumes_Å3": {"Bi": 16.2, "O": 14.9, "F": 16.1}}, "ground_state": {"method": "r²SCAN+rVV10", "program": "our DFT code", "energy_above_hull_meV_per_atom": 144, "magnetic_order": "antiferromagnetic", "kind_of_order_is_decided_in_this_method": false}, "notes_on_the_results": {"notes": ["The basins leave out 25% of the cell, where the density is under 0.001 electrons per bohr³.", "The remaining notes are on the crystal's structure and ground state.", "The crystal's relaxation moved far from the starting structure.", "The magnetic order is undecided, since the lowest states are too close to rank with confidence.", "The crystal's O₂ or O₃ groups have unpaired electrons, which r²SCAN+rVV10 spreads into a band. The superoxides of K, Rb and Cs are really insulators (Kováčik et al., 2012, arXiv:1206.1423), and this crystal may well be one too."]}, "run_times": {"this_property": ["Our DFT code, r²SCAN+rVV10 single point with Bader charges (22 atoms, 192 k-points, spin-polarised): 64 s on 16 vCPUs (AMD EPYC)."]}}